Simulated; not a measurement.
{"formula": "Ba6AgZn5", "space_group": "Cmmm", "property": "relaxed structure and formation energy", "method": {"name": "r²SCAN", "program": "dft", "known_error": "On alloys and other crystals with few anions or none in our tests, it missed measured formation enthalpies by 0.05 eV per atom and volumes by 1.5% on average. Its competing phases and elements may have used any of our builds. Put on one zero, their energies agreed within 0.13 meV per atom in nine of ten, but about one magnetic run in fifty ended in another state."}, "notes": ["A learned potential took the relaxation's first steps, and DFT finished it. No distortion of lower symmetry was looked for, except any that an order of spins or orbitals brings, so the crystal may be unstable against one.", "The hull is built from a list of measured and predicted phases of these elements, in the same method. Most of those were relaxed by a learned potential and then loosely by DFT, which in a few left the potential's cell as it was.", "In our tests the cohesive energies of 22 transition metals missed by 0.4 eV per atom on average, and a compound carries its elements' errors in proportion.", "The states at the Fermi level are averaged over about 0.1 eV.", "A label such as Ba1 counts that element's sites, in the structure's order.", "The formation energy is relative to bcc Ba, fcc Ag and hcp Zn.", "Our list of phases has no other structure of this formula, so none was compared."], "structure": {"cell": {"a": 5.769, "b": 17.368, "c": 8.14}, "sites": [["Ba", "4k", 0, 0, 0.2508], ["Ba", "8n", 0, 0.3338, 0.2517], ["Ag", "2b", 0.5, 0, 0], ["Zn", "2c", 0.5, 0, 0.5], ["Zn", "4i", 0, 0.1731, 0], ["Zn", "4j", 0, 0.1653, 0.5]], "relaxed_in": "r²SCAN", "before_relaxation": {"source": "a calculated one from the Alexandria database", "space_group": "Cmmm", "cell": {"a": 5.842, "b": 17.526, "c": 8.159}, "sites": [["Ba", "4k", 0, 0, 0.2509], ["Ba", "8n", 0, 0.3334, 0.2512], ["Ag", "2b", 0.5, 0, 0], ["Zn", "2c", 0.5, 0, 0.5], ["Zn", "4i", 0, 0.1715, 0], ["Zn", "4j", 0, 0.1654, 0.5]]}}, "values": {"formation_energy_eV_per_atom": -0.167, "energy_above_hull_meV_per_atom": 37, "cohesive_energy_eV_per_atom": 2.04, "band_gap_eV": 0.0, "states_at_fermi_level_per_eV_per_atom": 0.8, "unenhanced_sommerfeld_coefficient_mJ_per_K2_per_mol_of_atoms": 1.89, "density_g_per_cm3": 5.13, "volume_Å3_per_atom": 33.98, "magnetic_order": "none", "dimensions_of_bonding": 3, "is_polar": false, "nearest_neighbours_Å": {"Ba–Zn": 3.46, "Ba–Ag": 3.53}, "neighbours": {"Ba1": "6 Zn (2 at 3.51, 2 at 3.53 and 2 at 3.63 Å), 2 Ag at 3.53 Å and 6 Ba (1 at 4.06 and 5 at 4.08 Å)", "Ba2": "7 Zn at 3.46 to 3.56 Å, 1 Ag at 3.54 Å and 6 Ba (1 at 4.04, 2 at 4.08 and 3 at 4.10 Å)", "Ag": "8 Ba (4 at 3.53 and 4 at 3.54 Å)", "Zn1": "8 Ba (4 at 3.52 and 4 at 3.53 Å) [cube]", "Zn2": "8 Ba (2 at 3.46, 4 at 3.54 and 2 at 3.63 Å)", "Zn3": "8 Ba (2 at 3.51, 4 at 3.52 and 2 at 3.56 Å)"}, "shortest_distances_of_other_pairs_Å": {"Zn–Zn": 3.93}, "lowest_mixture_of_other_formulas": [{"formula": "Ba2Zn3", "space_group": "Immm", "share_of_atoms": 0.521, "formation_energy_eV_per_atom": -0.215, "structure_is_from": "Alexandria"}, {"formula": "Ba2Zn", "space_group": "I4/mmm", "share_of_atoms": 0.312, "formation_energy_eV_per_atom": -0.149, "structure_is_from": "the Materials Project"}, {"formula": "BaAg", "space_group": "Pnma", "share_of_atoms": 0.167, "formation_energy_eV_per_atom": -0.267, "structure_is_from": "the Materials Project"}], "energy_above_that_mixture_meV_per_atom": 37}, "notes_on_the_results": {"notes": ["No lower state came from starting with parallel or opposed spins."]}, "run_times": {"relaxation_and_ground_state": ["The learned potential PET-MAD, first guess at the structure, which DFT may not use (12 atoms): 13 s on 4 vCPUs (AMD EPYC).", "r²SCAN single point, 10 runs (12 atoms): from 14 s (72 k-points, light settings) to 65 s (72 k-points, spin-polarised, light settings) on 4 vCPUs (AMD EPYC), summing to 6.0 min.", "r²SCAN single point (12 atoms, 216 k-points): 12 s on 16 vCPUs (AMD EPYC).", "r²SCAN relaxation (12 atoms, 120 k-points, 5 steps): 19 s on 16 vCPUs (AMD EPYC).", "r²SCAN single point with band energies (12 atoms, 144 k-points, bands at 118 k-points): 22 s on 16 vCPUs (AMD EPYC).", "Together these used 39 vCPU-minutes."]}}